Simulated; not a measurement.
{"formula": "Ba2V4Te3O18", "space_group": "C2/c", "property": "a calculation that gave no result", "of": "a U for most anions' p and metals' d shells, and the gap", "method": {"name": "ACBN0, starting from the crystal as relaxed in r²SCAN", "program": "Octopus 16.4", "in_general": "ACBN0 gives most anions' p shells and most metals' filled or filling d shells a U, from their Hartree–Fock energy, self-consistently in PBEsol without spin–orbit coupling. Its orbitals aren't orthogonalised, which can change gaps by 1 eV. A magnet starts from its ground state's order, and its orbitals' states aren't searched. On 67 crystals, four magnetic, our tests missed measured gaps by 0.5 eV on average, and by up to 2.4. Our own scripts read the gaps from them."}, "notes": ["Its times may leave out other runs that it had begun."], "structure": {"cell": {"a": 19.897, "b": 5.672, "c": 14.824, "beta": 99.09}, "sites": [["Ba", "8f", 0.1648, 0.0761, 0.2937], ["V", "8f", 0.0169, 0.1014, 0.101], ["V", "8f", 0.2264, 0.0269, 0.0881], ["Te", "4e", 0, 0.635, 0.25], ["Te", "8f", 0.1102, 0.3965, 0.9681], ["O", "8f", 0.0264, 0.1814, 0.9822], ["O", "8f", 0.0442, 0.1438, 0.6848], ["O", "8f", 0.054, 0.2205, 0.3764], ["O", "8f", 0.0793, 0.278, 0.1483], ["O", "8f", 0.0909, 0.3157, 0.843], ["O", "8f", 0.167, 0.1209, 0.9872], ["O", "8f", 0.1962, 0.1863, 0.6443], ["O", "8f", 0.1942, 0.4258, 0.4359], ["O", "8f", 0.2371, 0.252, 0.1593]], "relaxed_in": "r²SCAN", "starting_structure": "a measured one from the Crystallography Open Database"}, "notes_on_the_results": {"notes": ["The calculation was stopped at our limit on time or memory, which doesn't show that ACBN0 fails here."]}, "run_times": {"this_calculation": ["Octopus, PBEsol ACBN0 self-consistent DFT+U ground state, unfinished (54 atoms, 16 k-points, 94×34×62 real-space grid): 5.8 h on 60 vCPUs (Intel Xeon)."]}}